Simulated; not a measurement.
{"formula": "Sc2FePtC", "space_group": "P4/mmm", "property": "band gap", "method": {"name": "HSE06, without phonons or spin–orbit coupling", "program": "dft", "known_error": "In our tests HSE06 closed several narrow gaps, of up to 0.3 eV, and an optical one of 0.75 eV. A zero can also be false where the real crystal has a lower symmetry."}, "notes": ["The remaining notes are on the crystal's structure and ground state.", "r²SCAN puts the magnetic metals Cr, Fe and Co too low in energy beside many of their compounds, so one that has been made can seem unstable, most of all where that element is among its competing phases.", "r²SCAN can give a metal moments that are too large, or that the real one lacks, and can choose the wrong order."], "values": {"band_gap_eV": 0.0}, "structure": {"cell": {"a": 4.542, "c": 3.643}, "sites": [["Sc", "2e", 0, 0.5, 0.5], ["Fe", "1a", 0, 0, 0], ["Pt", "1c", 0.5, 0.5, 0], ["C", "1b", 0, 0, 0.5]], "relaxed_in": "r²SCAN", "starting_structure": "a calculated one from the Alexandria database"}, "ground_state": {"method": "r²SCAN", "program": "dft", "energy_above_hull_meV_per_atom": 55, "band_gap_eV": 0.0, "band_gap_with_spin_orbit_eV": 0.0, "magnetic_order": "antiferromagnetic"}, "run_times": {"this_property": ["HSE06 single point with band energies (10 atoms, 108 k-points, bands at 11 k-points, spin-polarised): 40 s on 16 vCPUs (AMD EPYC).", "HSE06 single point (10 atoms, 108 k-points, spin-polarised): 38 s on 16 vCPUs (AMD EPYC).", "Together these used 21 vCPU-minutes."]}}